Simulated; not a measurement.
{"film": "amorphous Ga–Zn oxide (Ga:Zn = 1:2)", "defect": "an added O₂ molecule", "series": "O₂ molecules in amorphous Ga–Zn oxide (Ga:Zn = 1:2), from site to site", "method": "Plane-wave PAW DFT in our DFT code, at the one k-point (¼, ¼, ¼) and at the film's own fixed lattice. r²SCAN found the structures, with the middle of a smooth cutoff at 330 eV in the searches and then at 540 eV. HSE06, DD-PBE0 and HISS are single points at those structures, at 510 eV. DD-PBE0 has 1/ε∞ = 0.302 of exact exchange, by the film's calculated ε∞, and HISS is a double range-separated hybrid. An even number of electrons was relaxed without spin, and then tested for a lower magnetic state in r²SCAN, but not in the hybrids. \"HSE06, relaxed\" is no single point, but has each structure converged again in HSE06. At each charge DFT relaxed starting structures about the site. Where a first round of those gave a form of the wanted sort, with an even number of electrons, a learned potential proposed more. The lowest form of that sort was taken, which needn't be the lowest in the cell. Where hops were searched, it then settled, step by step, into any lower minimum that it reaches with its charge kept, either over less than 0.2 eV or, if that minimum is no hop away, by a way no higher than its lowest hop. The film wasn't annealed about it. The two added O stay bonded: as a molecule at 0, a superoxide at −1 and a peroxide at −2. Unlike other even forms, the molecule was relaxed with spin, as a triplet, and has to keep at least 1.4 of its spin of 2 on its own atoms. Two separate added O may lie lower, and so may the charge −4, as two oxide ions. The first starts lay within about 3.5 Å of the chosen O, and were followed wherever they relaxed to. No dispersion correction was added, which would lower a molecule's energy in the film. Its turning and rattling are treated as harmonic vibrations, which is crude in a wide void. A formation energy has the Fermi level at the same method's conduction edge, counts O from ½O₂ at rest, and has Kumagai and Oba's correction for a charge's images. A level (q/q′) is the Fermi level at which those charges' lowest forms tie. Unless they say otherwise, levels are counted from the same method's conduction edge in the perfect cell, with its atoms at rest, so a positive one is in the band. The valence edge is that cell's highest filled level, and a level under it means that the holes would rather be in the band. Two charges' forms may lie at different places, and what is calculated from both then includes the energy of that move. The edges are from a 2×2×2 mesh through Γ. Electrons that spread over more than a quarter of the atoms are the band's, and give no value. Atoms' charges and spins, lengths and harmonic wavenumbers are r²SCAN's, the last with all but the defect's own atoms held. A free energy adds the ideal gases, those atoms' modes and an O₂'s spin states, less the chosen O's three modes for each O of the film that those atoms include or replace, and no other change in the film's vibrations or edges. To see whether the glass itself had relaxed, each of r²SCAN's forms was undone and relaxed, which can miss a gain. A form one hop away wasn't, and may include one. It's the end of a hop that was recorded, and others may end lower. In, Ga and Zn count as bonded to O, F or N within 2.65, 2.35 and 2.5 Å, and to Cl within 0.35 more. Two anions are bonded within 2.1 Å, or 2.3 with Cl. A metal's count of O leaves out an added O₂. Its bond to O is broken or made if it passes that length by 0.15 Å on both sides. Coordinates are in Å from the middle of the defect's anions, or from the O that has most of a lone hole, as are a form's distances to the chosen site and to other forms. The film's change leaves out any atom that is added or taken out, with its bonds.", "film's_making": "The film is modelled by 7 cubic, periodic and stoichiometric cells of 156 atoms, with no surface and no hydrogen of their own. A learned potential cooled each from a melt, at 30 K/ps from 1,900 to 700 K, at no pressure. Most compositions were cooled more slowly, but those like this one then tend to crystallise. 1 more of this film's cells was dropped for beginning to crystallise. r²SCAN relaxed the cells to zero pressure, though a cube keeps a shear stress of about 1 GPa, and aged them: it put a vacancy (neutral, and +2) or a proton at each O, or a hydride beside each metal atom, relaxed, undid that and relaxed again, and kept any form that was over 0.04 eV lower with no O–O or metal–metal bond. A wider search can still find lower ones. A sputtered or ALD film isn't made so, and its structure may differ.", "known_errors": "At 30 sites of ten such defects in three compositions, r²SCAN's search was repeated with up to twice the starts and other random shakes. Of their 55 forms, 51 kept their energy within 0.05 eV. The other four differed by 0.3 to 0.5 eV (20 to 35% of r²SCAN's mean gap), two each way, so a search can miss a lower form. In cells four times as large, relaxed again in r²SCAN at the lower cutoff and with no new search, 55 formation energies moved by 0.13 eV, and 39 levels by 0.12 (root mean squares; both about 9% of that gap). Those of charged added O, of two holes and of two trapped electrons moved by up to 0.5. At the same structures, 16 r²SCAN levels differed in VASP by 0.04 eV, and 47 formation energies by 0.08 (root mean squares; 3 and 6% of that gap). From each method's conduction edge, 27 two-electron levels of added O, and of N, F or Cl in an O's place, lay on average 0.60 eV higher in r²SCAN than in the RPA with G₀W₀'s edge, and 0.42 higher in HSE06 (20 and 14% of G₀W₀'s gap). DD-PBE0's and HISS's differed from the RPA's by 2 and 4% of it (root mean squares).", "lab_check": "No energy or level of this defect in an amorphous film was compared with a measurement, so those and their trends with composition are unchecked. We found no sound measured energy of a peroxide of In, Ga or Zn. In crystals, the enthalpies of making Li₂O₂, SrO₂ and BaO₂ from their metals' oxides and O₂ were compared with measured ones, at 298 K and with r²SCAN's harmonic modes. HSE06's were too high by 0.29 eV for each added O (a root mean square; 49% of their size), which misses our bar of 0.2 eV, DD-PBE0's by 49%, HISS's by 41% and r²SCAN's by 27%. HSE06's changes between metals were off by 17% of the measured changes, within our bar of 50%. HSE06's gap of amorphous InGaZnO₄ is 21% under measured ones, and DD-PBE0's and HISS's are 8 to 9% over.", "cell": {"atoms": "Ga24 Zn48 O84", "side_Å": 12.61, "film's_density_g/cm³": 5.14}, "site": "cell 3, site 99, an O that was chosen beside its cell's widest void", "cell's_gap_eV": {"r²SCAN": 1.33, "HSE06": 2.56, "DD-PBE0": 3.78, "HISS": 3.45, "HSE06, relaxed": 2.59}, "calculated_static_permittivity_in_the_correction": 10.6, "charges": [{"charge": "0", "starting_structures": "28", "it_is": "a triplet O₂ molecule", "bonds": ["O–O at 1.208 Å"], "its_anions": [{"atom": "O", "its_metals_(and_how_many_O_each_has)": "none", "Bader_charge_e": 0.01, "spin": 0.99}, {"atom": "O", "its_metals_(and_how_many_O_each_has)": "Zn at 2.48 Å (4 O)", "Bader_charge_e": -0.08, "spin": 0.9}], "from_the_chosen_site_Å": 2.78, "film's_change": {"furthest_move": "Zn by 0.69 Å", "move_over_0.5_Å": "1 Zn and 1 O", "bonds_broken": "3 Zn–O", "bonds_made": "1 Zn–O"}, "atoms_within_3.5_Å_xyz": "O -0.49 -0.02 -0.36; O 0.49 0.02 0.36; Zn 0.86 2.21 1.46; O 1.29 0.12 -2.70; O -0.59 2.90 0.47; O 0.59 -2.99 0.74; Zn 0.58 -1.62 -2.67; O -2.34 0.27 2.15; Ga 0.94 -2.20 2.34; O -0.55 -1.43 3.00; O -1.50 -1.64 -2.54; O 2.42 2.42 0.39; Zn -0.86 0.51 3.35", "its_own_atoms'_wavenumbers_cm⁻¹": [1573, 169, 133, 100, 94, 55], "formation_energy_eV": {"r²SCAN": -0.02, "HSE06": 0.33, "DD-PBE0": 0.3, "HISS": 0.23, "HSE06, relaxed": 0.33}, "to_add_for_a_free_energy_eV": {"against": "0.2 bar of O₂", "100 °C": 0.57}}, {"charge": "−1", "starting_structures": "14", "it_is": "a superoxide ion", "bonds": ["O–O at 1.332 Å"], "its_anions": [{"atom": "O", "its_metals_(and_how_many_O_each_has)": "Zn at 2.28 Å (4 O)", "Bader_charge_e": -0.3, "spin": 0.55}, {"atom": "O", "its_metals_(and_how_many_O_each_has)": "Zn at 2.01 Å (3 O), Ga at 2.29 Å (4 O)", "Bader_charge_e": -0.49, "spin": 0.36}], "from_the_chosen_site_Å": 3.33, "film's_change": {"furthest_move": "Zn by 0.77 Å", "move_over_0.5_Å": "2 Zn and 1 O", "bonds_broken": "5 Zn–O", "bonds_made": "2 Zn–O"}, "atoms_within_3.5_Å_xyz": "O -0.37 -0.11 -0.54; O 0.37 0.11 0.54; Zn 0.38 2.08 0.91; Ga 0.59 -1.58 2.07; Zn 0.26 -1.10 -2.50; O 0.31 -2.74 0.70; O 2.16 -1.64 -1.54; O 0.99 0.61 -2.93; O -0.88 -0.94 2.90; O -0.95 3.27 0.31; O -2.70 0.73 1.99; O -1.85 -1.12 -2.69; Ga 1.75 -2.99 -0.36; O -2.92 -1.84 0.53", "its_own_atoms'_wavenumbers_cm⁻¹": [1141, 432, 235, 203, 174, 145], "highest_filled_Kohn–Sham_level,_where_it's_over_the_valence_edge_and_lies_at_the_defect,_from_the_conduction_edge_eV": {"r²SCAN": -0.87, "HSE06": -2.21, "DD-PBE0": -3.48, "HISS": -3.28, "HSE06, relaxed": -2.01}, "formation_energy_eV": {"r²SCAN": -0.49, "HSE06": -0.4, "DD-PBE0": -0.93, "HISS": -0.94, "HSE06, relaxed": -0.43}, "of_which_the_images'_correction_in_r²SCAN_eV": 0.15, "to_add_for_a_free_energy_eV": {"against": "0.2 bar of O₂", "100 °C": 0.68}}, {"charge": "−2", "starting_structures": "49", "it_is": "a peroxide ion", "bonds": ["O–O at 1.481 Å"], "its_anions": [{"atom": "O", "its_metals_(and_how_many_O_each_has)": "Zn at 2.01 Å (3 O), Zn at 2.04 Å (4 O)", "Bader_charge_e": -0.67}, {"atom": "O", "its_metals_(and_how_many_O_each_has)": "Ga at 1.93 Å (3 O), Zn at 1.95 Å (3 O)", "Bader_charge_e": -0.75}], "from_the_chosen_site_Å": 3.47, "film's_change": {"furthest_move": "Zn by 1.11 Å", "move_over_0.5_Å": "6 Zn and 2 O", "bonds_broken": "1 Ga–O and 7 Zn–O", "bonds_made": "2 Zn–O"}, "atoms_within_3.5_Å_xyz": "O -0.42 -0.21 -0.57; O 0.42 0.21 0.57; Ga 0.58 -1.17 1.91; Zn 0.40 2.13 0.91; Zn 0.44 -0.89 -2.29; Zn -2.42 -0.37 -0.78; O 0.38 -2.66 0.87; O 2.24 -1.51 -1.39; O 1.08 0.81 -2.87; O -0.79 -0.82 3.06; O -2.79 -1.66 0.68; O -1.85 -0.93 -2.61; Ga 1.79 -2.89 -0.25; Zn -1.49 -3.05 0.56", "its_own_atoms'_wavenumbers_cm⁻¹": [852, 556, 455, 330, 212, 198], "highest_filled_Kohn–Sham_level,_where_it's_over_the_valence_edge_and_lies_at_the_defect,_from_the_conduction_edge_eV": {"r²SCAN": -0.72, "HSE06": -1.97, "DD-PBE0": -3.21, "HISS": -2.92, "HSE06, relaxed": -1.88}, "formation_energy_eV": {"r²SCAN": -0.98, "HSE06": -1.08, "DD-PBE0": -2.13, "HISS": -2.11, "HSE06, relaxed": -1.12}, "of_which_the_images'_correction_in_r²SCAN_eV": 0.52, "to_add_for_a_free_energy_eV": {"against": "0.2 bar of O₂"}}], "between_the_charges'_forms_in_r²SCAN_Å": {"0 and −1": 0.6, "0 and −2": 0.7, "−1 and −2": 0.2}, "levels_from_the_conduction_edge_eV": {"(0/−2)": {"r²SCAN": -0.48, "HSE06": -0.71, "DD-PBE0": -1.22, "HISS": -1.17, "HSE06, relaxed": -0.72}, "(0/−1)": {"r²SCAN": -0.46, "HSE06": -0.73, "DD-PBE0": -1.23, "HISS": -1.17, "HSE06, relaxed": -0.76}, "(−1/−2)": {"r²SCAN": -0.49, "HSE06": -0.68, "DD-PBE0": -1.2, "HISS": -1.17, "HSE06, relaxed": -0.69}}, "correlation_energy_U,_the_second_electron's_level_less_the_first's_eV": {"r²SCAN": -0.03, "HSE06": 0.05, "DD-PBE0": 0.03, "HISS": -0.01, "HSE06, relaxed": 0.06}, "stablest_of_these_charges_at_the_conduction_edge,_before_any_hop": {"r²SCAN": "−2", "HSE06": "−2", "DD-PBE0": "−2", "HISS": "−2", "HSE06, relaxed": "−2"}, "those_methods_agree_on_it": true, "notes": ["At charge 0, the film doesn't go back once the defect is undone, but in r²SCAN stays 0.07 eV over where it began.", "At charge −2, the film doesn't go back once the defect is undone, but in r²SCAN stays 0.07 eV over where it began."], "note_on_the_runs": "A run of rough relaxations has up to four, with the time of all and the steps of the longest.", "run_times": ["rough r²SCAN relaxations of a search, in our DFT code, 7 runs (158 atoms): 647 to 1,564 s each on 8 vCPUs (AMD EPYC, Intel Xeon).", "rough r²SCAN relaxations of a search, in our DFT code, 34 runs (156 to 158 atoms): 56 to 2,412 s each on 4 vCPUs (AMD EPYC, Intel Xeon).", "relaxations with a learned potential, and not DFT, 2 runs (158 atoms): 3 to 4 s each on one shared H100.", "r²SCAN relaxation and single point, in our DFT code (158 atoms): 530 s on 16 vCPUs (AMD EPYC).", "single points in HSE06, DD-PBE0, HISS, with the search for lower states, in our DFT code, 4 runs (156 to 158 atoms): 36 to 126 s each on one H100.", "HSE06 relaxation and single point, in our DFT code, 4 runs (156 to 158 atoms): 20 to 60 s each on one H100.", "r²SCAN force constants by finite differences, in our DFT code, 4 runs (156 to 158 atoms): 202 to 1,830 s each on 8 vCPUs (AMD EPYC, Intel Xeon).", "r²SCAN relaxation and single point, in our DFT code, 5 runs (156 to 158 atoms): 153 to 488 s each on 8 vCPUs (AMD EPYC, Intel Xeon).", "the molecule O₂ in each method, in our DFT code (2 atoms): 43 s on one H200.", "single points in r²SCAN, HSE06, DD-PBE0, HISS, with the search for lower states, in our DFT code (156 atoms): 112 s on one H100.", "single points in HSE06, with the search for lower states, in our DFT code (156 atoms): 38 s on one H100."]}